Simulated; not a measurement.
{"formula": "C7H6N4Zn", "space_group": "C2/c", "property": "point defect", "of": {"defect": "Si on N's site", "site": ["N", "8f", 0.1353, 0.0904, 0.1579]}, "method": {"name": "r²SCAN+rVV10 supercell at one k-point, searched from several starting structures in PBEsol, corrected for its size, and set against HSE06's band edges", "program": "VASP 6.6.1, with our DFT code for the band edges and the permittivity, and pydefect 0.10.1 for the correction", "known_error": "Twenty-four acceptors' levels were 0.26 eV from measured ones on average, and mostly too deep; formation energies were 0.5 eV off for Schottky and Frenkel pairs, nearly all in halides, and a like calculation of neutral oxygen vacancies was 0.8 eV off."}, "notes": ["Only the nearest neighbours are listed, so longer bonds may be left out.", "The remaining notes are on the crystal's structure and ground state.", "The gap in r²SCAN+rVV10 is typically 20 to 30% too narrow, by our tests."], "caution": "Some of these results are doubtful; see the notes after them.", "structure": {"cell": {"a": 9.575, "b": 14.187, "c": 7.054, "beta": 118.6}, "sites": [["Zn", "4e", 0, 0.0217, 0.25], ["C", "4e", 0, 0.7179, 0.25], ["C", "8f", 0.1469, 0.3407, 0.8223], ["C", "8f", 0.2166, 0.4009, 0.9999], ["C", "8f", 0.2445, 0.3495, 0.7278], ["N", "8f", 0.1353, 0.0904, 0.1579], ["N", "8f", 0.1538, 0.0582, 0.9901], ["H", "8f", 0.0128, 0.2358, 0.8813], ["H", "8f", 0.1804, 0.4171, 0.12], ["H", "8f", 0.2337, 0.317, 0.5827]], "relaxed_in": "r²SCAN+rVV10", "starting_structure": "a measured one from the Crystallography Open Database"}, "values": {"stable_charges": null, "transition_levels": null, "formation_energy_with_fermi_level_at_valence_band_top_eV": null, "formation_energy_with_fermi_level_in_mid_gap_eV": null}, "ground_state": {"method": "r²SCAN+rVV10", "program": "our DFT code", "energy_above_hull_meV_per_atom": 208, "magnetic_order": "none"}, "notes_on_the_results": {"notes": ["Charges from +1 to −1 were calculated, in a supercell of 72 atoms whose images lie 9.5 Å apart. There, at one mean-value k-point, away from Γ, VASP relaxed ten defect structures with PBEsol, and then, with r²SCAN+rVV10, the best at each charge that the defect held. A relaxation stops, often at its first step in the second functional, once it is predicted to gain under 4 meV more in the first or 8 meV in the second, and that gain is counted. One that runs out of steps may have up to 50 meV left. The size correction (after Kumagai and Oba) uses a static permittivity of 2.8 to 3.2 by axis. Of two sites it is on the one that is lowest at a charge of −1, by 0.12 eV in PBEsol. Its other charges were started only there, and on another site its levels may differ.", "The band edges are HSE06's, by our DFT code, 5.2 eV apart. Aligned by the mean electrostatic potential, HSE06's valence-band top lies 0.42 eV below r²SCAN+rVV10's, and its conduction-band bottom 0.42 eV above r²SCAN+rVV10's, whose gap is 4.35 eV with the supercell's settings. Unless it is said below, a deep level stays put while those edges move, so its depth changes by that edge's shift.", "The defect's levels aren't settled, since at a charge of +1 the whole cell rearranged. Started from the same rearrangement, the perfect supercell gains nothing that matters in PBEsol, so the rearrangement is the defect's own, and reaches too far for this cell.", "The study goes on without counting those runs of the defect, so none of the numbers below is settled. That leaves no calculated state at a charge of +1, though one there may be stable. It may lie far lower, so any formation energy below may be far too high, and any charge beyond those that were calculated is a guess. As the Fermi level rises through the gap, the defect's charge goes from 0 to −1. (0/−1) lies 3.05 eV above the valence-band top and 2.14 eV below the conduction-band bottom. A missing state could only deepen the acceptor level.", "At a charge of −1, it has 1 N at 1.73 Å and 1 C at 1.77 Å, where N had 1 C at 1.35 Å and 1 N at 1.36 Å, and lies 0.3 Å off the site, and one H atom has moved 1.2 Å away from the defect's site. At a charge of 0, with one unpaired electron and 66% of the atoms' spin on one C and one Si, it has 1 N at 1.74 Å and 1 C at 1.79 Å, where N had 1 C at 1.35 Å and 1 N at 1.36 Å, and lies 0.3 Å off the site, and one H atom has moved 1.1 Å away from the defect's site.", "Formation energy, not settled: 5.05 eV with the Fermi level in mid-gap (5.05 eV at the valence-band top and 2.92 eV at the conduction-band bottom), with chemical potentials, counted from the elements at 0 K, of −3.18 eV for Si and −0.13 eV for N, in equilibrium with elemental C, solid C₃H₆N₆, solid Zn(NH₂)₂ from the Materials Project, solid NH₃ from the Materials Project and solid ZnSiN₂ from the Materials Project. By these energies the crystal can't form from H₂ and N₂ at 1000 K and 1 bar (−0.71 eV for H and −1.03 eV for N), so, of the growths that its competing phases allow, the one that needs the least of those gases is taken, whether or not it is the best. These energies put the crystal 208 meV per atom above its competing phases of other formulas, so it is taken as level with them, which narrows the chemical potentials' range or fixes them.", "At a charge of −1 the defect can capture a hole from the valence-band top, which frees 3.05 eV. Its luminescence isn't settled, since its levels aren't, so these numbers are only for information. The atoms then move, by 1.3 amu^½ Å in mass-weighted distance, and give 0.34 eV to phonons, so the emission peaks at 2.71 eV. Of that relaxation, 0.12 eV is the correction for the cell's size, mostly for the ions' polarisation beyond it. The motion and its forces are only those within the cell. By the forces that set off that motion, the phonons' mean energy is 124 meV, and so the Huang–Rhys factor is 2.8. That makes the band 0.49 eV wide at half its height in the cold, and 0.49 eV at 300 K. The two states' parabolas cross 5.4 eV up, which is the classical barrier to capture without light. Any error in HSE06's gap passes into these energies.", "At a charge of +1 and 0 at least one starting structure didn't settle, or rearranged the whole cell, and is left out.", "These further numbers aren't settled. A state at a charge of +1 isn't counted, since the whole cell rearranged. If it is counted, then by r²SCAN+rVV10's own states, at +1, 0 and −1, (+1/0) lies 0.59 eV above the valence-band top."]}, "run_times": {"this_property": ["Our DFT code, r²SCAN single point (36 atoms, 24 k-points): 14 s on 4 vCPUs (AMD EPYC).", "Our DFT code, r²SCAN single point (36 atoms, 96 k-points): 9 s on 16 vCPUs (AMD EPYC).", "Our DFT code, r²SCAN single point with band energies, 2 runs (36 atoms, 24 k-points): 8 s (bands at 28 k-points) and 24 s (bands at 66 k-points) on 16 vCPUs.", "Our DFT code, HSE06 single point with band energies (36 atoms, 16 k-points, bands at 1 k-point): 1.8 min on 16 vCPUs (Intel Xeon).", "Our DFT code, r²SCAN single point with band energies (36 atoms, 54 k-points, bands at 4 k-points): 10 s on 16 vCPUs (Intel Xeon).", "Our DFT code, r²SCAN DFPT Γ-point phonons, permittivity and Born charges with their ground state (36 atoms, 24 k-points, further k-points of its own for the field's response): 1.8 min on 16 vCPUs (Intel Xeon).", "pydefect, finite-size charge corrections, 10 runs: 2 to 3 s each on 4 vCPUs (AMD EPYC), summing to 24 s.", "Its runs, timed or not, include those on the perfect crystal, and any on an element, but not those behind its hull of competing phases."]}}